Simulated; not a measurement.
{"formula": "Ca2LaAgTe4", "space_group": "P2/m", "property": "spin–orbit splittings at the band edges", "method": {"name": "r²SCAN with spin–orbit coupling", "program": "dft", "known_error": "In our tests on 11 semiconductors with no atom heavier than tellurium, r²SCAN's split-off energies were typically 5% under the measured ones (in Carrier and Wei, arXiv:cond-mat/0403409), while its gaps are usually too narrow, and its spin splittings have had only one test against measurement (Sakano et al., arXiv:1205.3005)."}, "notes": ["The bands, and so the gap, were made self-consistent with spin–orbit coupling, with no atom moved.", "The crystal has an inversion, which with time reversal keeps every level twofold, so no band's spins are split.", "Coordinates of k are in the reciprocal axes of the conventional cell.", "The remaining notes are on the crystal's structure and ground state.", "r²SCAN+rVV10 puts Cu's and Ag's filled d levels too high, so such a compound's gap is typically 0.6 to 1.1 eV too narrow, and can close."], "structure": {"cell": {"a": 7.672, "b": 4.517, "c": 7.808, "beta": 109.72}, "sites": [["Ag", "1a", 0, 0, 0], ["Ca", "1f", 0, 0.5, 0.5], ["Ca", "1g", 0.5, 0, 0.5], ["La", "1e", 0.5, 0.5, 0], ["Te", "2m", 0.2451, 0, 0.746], ["Te", "2n", 0.2413, 0.5, 0.2444]], "relaxed_in": "r²SCAN+rVV10", "starting_structure": "a calculated one from the Alexandria database"}, "values": {"r²SCAN_gap_without_the_coupling_eV": 0.93, "r²SCAN_gap_with_the_coupling_eV": 0.88, "valence_top_at": "zone-boundary point k = (0.5, 0, 0)", "conduction_bottom_at": "Γ", "valence_spin_splitting_meV": 0, "valence_spin_splitting_coefficient_α_eV_Å": 0, "conduction_spin_splitting_meV": 0, "conduction_spin_splitting_coefficient_α_eV_Å": 0}, "ground_state": {"method": "r²SCAN+rVV10", "program": "dft", "energy_above_hull_meV_per_atom": 94, "magnetic_order": "none"}, "notes_on_the_results": {"notes": ["Without the coupling, neither edge is a threefold level that lies clear of the other bands, so no split-off energy is given."]}, "run_times": {"this_property": ["r²SCAN single point, 2 runs (8 atoms): 10 s (36 k-points) and 20 s (144 k-points) on 4 vCPUs (AMD EPYC).", "r²SCAN single point with band energies (8 atoms, 96 k-points, bands at 163 k-points): 11 s on 16 vCPUs (AMD EPYC).", "r²SCAN single point with band energies, 4 runs (8 atoms, 96 k-points): from 15 s (bands at 15 k-points) to 17 s (bands at 21 k-points) on 4 vCPUs (AMD EPYC), summing to 64 s.", "r²SCAN+SOC single point with band energies (8 atoms, 54 k-points, with a search for the band edges over many further k-points): 10 s on 16 vCPUs (AMD EPYC).", "Together these used 12 vCPU-minutes."]}}